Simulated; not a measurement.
{"formula": "AgC2N3", "space_group": "P3_121", "property": "surface energy and band edges", "of": {"face": "(1 0 -1 1)", "terminations": ["Ag (out of 3 Ag), with half a plane of N at 0.77 Å, C (out of 3 C) at 1.10 Å, N at 1.33 Å, N at 1.46 Å and 3 C at 1.82 Å beneath it as cut", "N, with 2 C (out of 3 C) at 0.49 Å, N at 0.75 Å, half a plane of N at 0.87 Å, 2 Ag (out of 3 Ag) at 1.61 Å and 2 N at 2.36 Å beneath it as cut"]}, "method": {"name": "r²SCAN+rVV10 on a slab", "program": "dft"}, "notes": ["The cut isn't flat, but goes round some atoms.", "The cut breaks 1.2 Ag–N (2.06 Å) bonds per nm², for the two new faces together.", "The slab's two sides differ, so its energy and stress are their means, and any pair of numbers is in the order of the terminations.", "The slab is bare and stoichiometric. A learned potential (PET-OMat) chose its cut.", "The remaining notes are on the crystal's structure and ground state.", "The gap in r²SCAN+rVV10 is typically 20 to 30% too narrow, by our tests."], "caution": "Some of these results are doubtful; see the notes after them.", "structure": {"cell": {"a": 3.415, "c": 23.8}, "sites": [["Ag", "3a", 0.3317, 0, "1/3"], ["C", "6c", 0.0747, 0.492, 0.214], ["N", "3b", 0.2866, 0, "5/6"], ["N", "6c", 0.1435, 0.6335, 0.2598]], "relaxed_in": "r²SCAN+rVV10", "starting_structure": "a calculated one from the Materials Project", "slab": {"atoms": 108, "thickness_A": 17.6, "surface_cell": {"a": 3.41, "b": 24.04, "gamma": 85.9}}}, "values": {"mean_surface_energy_J_per_m2": null, "ionisation_energy_eV": null, "electron_affinity_eV": null}, "ground_state": {"method": "r²SCAN+rVV10", "program": "dft", "energy_above_hull_meV_per_atom": 411, "magnetic_order": "none"}, "notes_on_the_results": {"notes": ["As cut, the slab has an electric field inside, from a polar cut or from charge that passes between its sides, and it wasn't relaxed. Another termination of this face needn't have one. Such a field tilts a slab's levels, and makes its energy depend on its thickness. So its figures are unreliable, and none is given as a value."], "on_the_method": {"known_error": "None applies, since it gives no value."}}, "run_times": {"this_property": ["The learned potential PET-OMat, first guess at the structure, which DFT may not use (18 atoms): 13 s on 4 vCPUs (Intel Xeon).", "The learned potential PET-OMat, screening and relaxations of candidate slabs, 4 runs (at most 128 atoms): from 3.3 min (1 face) to 18 min (15 faces) on 16 vCPUs (AMD EPYC), summing to 28 min.", "r²SCAN+rVV10 relaxation in a fixed cell, 4 runs (cell with vacuum): from 55 s (108 atoms, 3 k-points, 6 steps) to 2.3 min (72 atoms, 5 k-points, 16 steps) on 16 vCPUs (AMD EPYC), summing to 6.1 min.", "r²SCAN+rVV10 single point, 15 runs: from 21 s (72 atoms, 4 k-points, cell with vacuum) to 5.6 min (108 atoms, 48 k-points, cell with vacuum) on 16 vCPUs (AMD EPYC), summing to 25 min.", "r²SCAN+rVV10 single point, 4 runs (18 atoms): from 14 s to 25 s (both of those: 54 k-points) on 4 vCPUs (AMD EPYC), summing to 74 s.", "r²SCAN+rVV10 single point with band energies, 2 runs (cell with vacuum): 1.9 min (108 atoms, 6 k-points, bands at 16 k-points) and 4.3 min (162 atoms, 4 k-points, bands at 14 k-points) on 16 vCPUs.", "r²SCAN+rVV10 single point with band energies (18 atoms, 36 k-points, bands at 1 k-point): 7 s on 4 vCPUs (AMD EPYC).", "HSE06 single point with band energies (18 atoms, 36 k-points, bands at 2 k-points): 34 s on 16 vCPUs (AMD EPYC).", "HSE06 single point (72 atoms, 4 k-points, cell with vacuum): 53 min on 16 vCPUs (Intel Xeon).", "HSE06 single point (108 atoms, 3 k-points, cell with vacuum): 36 min on 32 vCPUs (AMD EPYC).", "Together these used 51 vCPU-hours.", "These runs were for 5 cuts of its faces together."]}}